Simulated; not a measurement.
{"formula": "Zr2Ru5B2Sb", "space_group": "P4/mbm", "property": "optical response and colour of a metal", "method": {"name": "r²SCAN", "program": "dft", "known_error": "In our tests on 21 metals, its reflectance near 633 nm missed the measured one by 4 percentage points in the median, but by 19 to 28 in copper, TiN and AuAl₂, and in an earlier test by 38 in VN."}, "notes": ["The spectrum is that of independent particles, without local fields or spin–orbit coupling. The free electrons' damping isn't calculated, but taken as 0.1 eV. The transitions between bands are smeared by 0.1 eV, and their lifetimes, which would smooth peaks and dips, are left out.", "A reflectance is a flat surface's at normal incidence, and the colour is that of its mirror reflection in daylight. They and ε are means over polarisations. The film is free-standing and has that mean ε, and the sunlight is AM1.5G. The sphere is far smaller than the wavelength, and a value for a range is a mean over photon energy.", "The lowest plasmon is taken as the first energy at which ε₁ rises through zero with an ε₂ under 2, or under 5 if that zero is sharp. The strongest peak of energy loss can lie far higher. Over 8 eV ε₁ often grazes zero, so the plasmon can be many eV wide, and another zero could have counted. Its energy hasn't been tested against measurement."], "structure": {"cell": {"a": 9.47, "c": 3.099}, "sites": [["Zr", "4g", 0.1753, 0.6753, 0], ["Ru", "2c", 0, 0.5, 0.5], ["Ru", "8j", 0.0706, 0.2201, 0.5], ["B", "4g", 0.3793, 0.8793, 0], ["Sb", "2a", 0, 0, 0]], "relaxed_in": "r²SCAN", "starting_structure": "a guess, made by putting other elements into another crystal's structure, and relaxing or resizing it with learned potentials"}, "values": {"unscreened_plasma_energy_of_free_electrons_eV": 2.64, "least_unscreened_plasma_energy_over_polarisations_eV": 1.71, "polarisation_of_plasmon_and_onset": "along c", "lowest_plasmon_eV": 22.08, "interband_onset_eV": null, "reflectance_percent": {"450 nm": 51, "550 nm": 52, "633 nm": 50, "650 nm": 51}, "permittivity_at_633_nm": {"ε1": 17, "ε2": 22}, "interband_ε2": {"0.5 eV": 14, "0.75 eV": 11, "1 eV": 14, "1.25 eV": 14, "1.5 eV": 16, "2 eV": 22, "3 eV": 23, "5 eV": 15}, "colour_CIELAB": {"L*": 77, "a*": -2, "b*": 0, "C*": 2}, "sunlight_absorbed_by_an_opaque_piece_percent": 50, "daylight_through_a_10_nm_film_percent": 17, "width_of_hyperbolic_range_eV": 0.0, "absorption_of_a_small_sphere_in_water_um2_per_um3": {"400 to 700 nm": 7.5, "700 to 1350 nm": 2.7}, "mean_interband_ε2_from_800_to_2500_nm": 13}, "ground_state": {"method": "r²SCAN", "program": "dft", "energy_above_hull_meV_per_atom": 0, "magnetic_order": "none"}, "notes_on_the_results": {"notes": ["The free electrons' plasma energy is 2.64 eV (1.7 across c and 3.9 along c). The plasmon is given for light polarised along c, where the crystal conducts best. That polarisation's ε₁ first rises through zero at 0.74 eV, but with an ε₂ of 6.9 that is too damped to count as a plasmon. The lowest zero that is sharp, or has little loss, is the plasmon at 22.08 eV.", "Up to 8 eV, the mean ε₂ of the transitions between bands has a local peak of 25 at 2.4 eV. For light polarised along c, the ε₂ of the transitions between bands is already over 1 at 0.3 eV, the lowest energy that is looked at, so no onset is given. A clear window, in which it stays under 1 just above the plasmon, is looked for only where the plasmon lies under 5 eV.", "At 633 nm, depending on the polarisation, it reflects 52% across c and 47% along c, a contrast of 6 points by the unrounded values.", "Between 0.5 and 5 eV, a small sphere of it in water absorbs with its most prominent peak at 0.71 eV, where its cross-section for each volume is 5.2 μm² per μm³ and ε is −3.2 + 6.9i for the polarisation that absorbs most. By 5 eV that cross-section has risen further, to 35. The sphere's plasmon needs ε₁ near −3.5 and a small ε₂.", "From 4.21 eV to 4.79 eV, ε₁ is negative for one polarisation and positive for another, and that is the widest of several such stretches. But to count as hyperbolic it has to be larger in size than ε₂ in both, and no such range is 0.05 eV wide. Within that stretch it comes nearest at 4.40 eV, where ε is −1.6 + 15i across c and 2.7 + 16i along c."]}, "run_times": {"this_property": ["r²SCAN single point with independent-particle optics (20 atoms, 224 k-points, 112-point k-mesh for the optics, 282 bands, k·p interpolation between the k-points): 5.8 min on 4 vCPUs (Intel Xeon)."]}}